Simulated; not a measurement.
{"series": "Ions by the loss of Cp from MoCpMe(CO)ₙ, in the gas", "what_changes": "the number of CO ligands, n", "about": "These values are gathered from the members' own records, and the series may have further members that aren't given here. A pair of members is compared in the methods that have both. The methods disagree on it if two put it in opposite orders, each by more than any stated margin, and it's otherwise too close to tell if one is within that margin. Signs are counted likewise. A percentage is null where the mean size is within the margin. Agreement between methods doesn't show that they're right.", "quantities": [{"quantity": "the threshold at 0 K of dissociative attachment, with the electron on what is lost, in eV", "methods_and_checks": ["A threshold is the least energy that an electron has to bring for the parts at rest, with no barrier or resonance calculated, and a negative one means that the step gives out energy. Single points in PySCF, in a triple-zeta basis with diffuse functions (quadruple zeta for CCSD(T)), on ωB97X-D3(BJ) structures, with a shared spin–orbit shift and, unless the value is vertical, zero-point energy. A member may never have been made. Each ion has the lowest form that any start reached. Other isomers weren't searched for, and may lie lower. Thresholds of attachment aren't checked against measurements."], "members": [{"member": "e⁻ + MoCpMe → MoMe + Cp⁻", "ωB97M-V": 1.55, "PBE0-D3(BJ)": 1.41, "r²SCAN-D4": 1.29, "B2GP-PLYP-D3(BJ)": 1.7, "CCSD(T)": 1.66}, {"member": "e⁻ + MoCpMe(CO) → MoMe(CO) + Cp⁻", "note": "The methods disagree on the spin of MoCpMe(CO): the singlet is lower in B2GP-PLYP-D3(BJ), by up to 0.05 eV. The relaxed MoCpMe(CO) is taken as the triplet in every method.", "ωB97M-V": 2.11, "PBE0-D3(BJ)": 2.1, "r²SCAN-D4": 2.12, "B2GP-PLYP-D3(BJ)": 2.39, "CCSD(T)": 2.26}, {"member": "e⁻ + MoCpMe(CO)3 → MoMe(CO)3 + Cp⁻", "ωB97M-V": 2.44, "PBE0-D3(BJ)": 2.29, "r²SCAN-D4": 2.1, "B2GP-PLYP-D3(BJ)": 2.64}], "agreement": {"margin": 0.05, "all methods": {"on_each_member's_sign": {"agree": 3, "disagree": 0}, "on_each_pair's_order": {"agree": 2, "disagree": 0, "too_close_to_tell": 1}}, "PBE0-D3(BJ) against ωB97M-V": {"on_each_member's_sign": {"agree": 3, "disagree": 0}, "on_each_pair's_order": {"agree": 3, "disagree": 0}, "mean_difference": -0.1, "mean_absolute_difference_as_percent_of_the_mean_size": 4.9, "mean_absolute_difference_in_changes_between_members_as_percent_of_their_mean_size": 15.7}, "r²SCAN-D4 against ωB97M-V": {"on_each_member's_sign": {"agree": 3, "disagree": 0}, "on_each_pair's_order": {"agree": 2, "disagree": 0, "too_close_to_tell": 1}, "mean_difference": -0.197, "mean_absolute_difference_as_percent_of_the_mean_size": 10.0, "mean_absolute_difference_in_changes_between_members_as_percent_of_their_mean_size": 39.3}, "B2GP-PLYP-D3(BJ) against ωB97M-V": {"on_each_member's_sign": {"agree": 3, "disagree": 0}, "on_each_pair's_order": {"agree": 3, "disagree": 0}, "mean_difference": 0.21, "mean_absolute_difference_as_percent_of_the_mean_size": 10.3, "mean_absolute_difference_in_changes_between_members_as_percent_of_their_mean_size": 14.6}, "CCSD(T) against ωB97M-V": {"on_each_member's_sign": {"agree": 2, "disagree": 0}, "on_each_pair's_order": {"agree": 1, "disagree": 0}, "mean_difference": 0.13, "mean_absolute_difference_as_percent_of_the_mean_size": 7.1, "mean_absolute_difference_in_changes_between_members_as_percent_of_their_mean_size": 7.1}}}, {"quantity": "the threshold at 0 K of dissociative ionisation, in eV", "methods_and_checks": ["A threshold is the least energy that an electron has to bring for the parts at rest, with no barrier or resonance calculated, and a negative one means that the step gives out energy. Single points in PySCF, in a triple-zeta basis with diffuse functions (quadruple zeta for CCSD(T)), on ωB97X-D3(BJ) structures, with a shared spin–orbit shift and, unless the value is vertical, zero-point energy. A member may never have been made. Each ion has the lowest form that any start reached. Other isomers weren't searched for, and may lie lower. The check that follows covers only the members that are marked as within it. On 16 measured thresholds of dissociative ionisation (of halomethanes, three hydrides and three carbonyls), ωB97M-V is off by a mean of 0.25 eV (2.1%), which passes the limit of 3% that was set beforehand, as do its trends."], "members": [{"member": "e⁻ + MoCpMe → MoMe⁺ + Cp + 2 e⁻", "note": "CCSD(T) is unsure, since its triples move it by 0.65 eV for this value.", "ωB97M-V": 10.49, "PBE0-D3(BJ)": 10.49, "r²SCAN-D4": 10.52, "B2GP-PLYP-D3(BJ)": 10.79, "CCSD(T)": 10.84}, {"member": "e⁻ + MoCpMe(CO) → MoMe(CO)⁺ + Cp + 2 e⁻", "note": "The methods disagree on the spin of MoCpMe(CO): the singlet is lower in B2GP-PLYP-D3(BJ), by up to 0.05 eV. The relaxed MoCpMe(CO) is taken as the triplet in every method. CCSD(T) is unsure, since its triples move it by 0.71 eV for this value.", "ωB97M-V": 10.68, "PBE0-D3(BJ)": 10.72, "r²SCAN-D4": 10.76, "B2GP-PLYP-D3(BJ)": 11.03, "CCSD(T)": 10.98}, {"member": "e⁻ + MoCpMe(CO)3 → MoMe(CO)3⁺ + Cp + 2 e⁻", "ωB97M-V": 11.35, "PBE0-D3(BJ)": 11.39, "r²SCAN-D4": 11.31, "B2GP-PLYP-D3(BJ)": 11.78}], "agreement": {"margin": 0.05, "all methods": {"on_each_member's_sign": {"agree": 3, "disagree": 0}, "on_each_pair's_order": {"agree": 3, "disagree": 0}}, "PBE0-D3(BJ) against ωB97M-V": {"on_each_member's_sign": {"agree": 3, "disagree": 0}, "on_each_pair's_order": {"agree": 3, "disagree": 0}, "mean_difference": 0.0267, "mean_absolute_difference_as_percent_of_the_mean_size": 0.2, "mean_absolute_difference_in_changes_between_members_as_percent_of_their_mean_size": 4.7}, "r²SCAN-D4 against ωB97M-V": {"on_each_member's_sign": {"agree": 3, "disagree": 0}, "on_each_pair's_order": {"agree": 3, "disagree": 0}, "mean_difference": 0.0233, "mean_absolute_difference_as_percent_of_the_mean_size": 0.5, "mean_absolute_difference_in_changes_between_members_as_percent_of_their_mean_size": 14.0}, "B2GP-PLYP-D3(BJ) against ωB97M-V": {"on_each_member's_sign": {"agree": 3, "disagree": 0}, "on_each_pair's_order": {"agree": 3, "disagree": 0}, "mean_difference": 0.36, "mean_absolute_difference_as_percent_of_the_mean_size": 3.3, "mean_absolute_difference_in_changes_between_members_as_percent_of_their_mean_size": 15.1}, "CCSD(T) against ωB97M-V": {"on_each_member's_sign": {"agree": 2, "disagree": 0}, "on_each_pair's_order": {"agree": 1, "disagree": 0}, "mean_difference": 0.325, "mean_absolute_difference_as_percent_of_the_mean_size": 3.1, "mean_absolute_difference_in_changes_between_members_as_percent_of_their_mean_size": 26.3}}}, {"quantity": "the threshold at 0 K of dissociative attachment, with the electron on what remains, in eV", "methods_and_checks": ["A threshold is the least energy that an electron has to bring for the parts at rest, with no barrier or resonance calculated, and a negative one means that the step gives out energy. Single points in PySCF, in a triple-zeta basis with diffuse functions (quadruple zeta for CCSD(T)), on ωB97X-D3(BJ) structures, with a shared spin–orbit shift and, unless the value is vertical, zero-point energy. A member may never have been made. Each ion has the lowest form that any start reached. Other isomers weren't searched for, and may lie lower. Thresholds of attachment aren't checked against measurements."], "members": [{"member": "e⁻ + MoCpMe → MoMe⁻ + Cp", "note": "In the reference determinant of B2GP-PLYP-D3(BJ), MoMe⁻ is a mixture of spins (⟨S²⟩ is 6.60, against 6.00 for a pure quintet), which makes B2GP-PLYP-D3(BJ) less sure.", "ωB97M-V": 2.75, "PBE0-D3(BJ)": 2.79, "r²SCAN-D4": 2.62, "B2GP-PLYP-D3(BJ)": 3.09, "CCSD(T)": 2.85}, {"member": "e⁻ + MoCpMe(CO) → MoMe(CO)⁻ + Cp", "note": "The methods disagree on the spin of MoCpMe(CO): the singlet is lower in B2GP-PLYP-D3(BJ), by up to 0.05 eV. The relaxed MoCpMe(CO) is taken as the triplet in every method. The methods disagree on the spin of MoMe(CO)⁻: the triplet is lower in r²SCAN-D4 and B2GP-PLYP-D3(BJ), by up to 0.07 eV. The relaxed MoMe(CO)⁻ is taken as the quintet in every method. Its own record has more doubts.", "ωB97M-V": 3.09, "PBE0-D3(BJ)": 2.89, "r²SCAN-D4": 2.84, "B2GP-PLYP-D3(BJ)": 3.42, "CCSD(T)": 3.09}, {"member": "e⁻ + MoCpMe(CO)3 → MoMe(CO)3⁻ + Cp", "ωB97M-V": 1.57, "PBE0-D3(BJ)": 1.25, "r²SCAN-D4": 1.04, "B2GP-PLYP-D3(BJ)": 1.42}], "agreement": {"margin": 0.05, "all methods": {"on_each_member's_sign": {"agree": 3, "disagree": 0}, "on_each_pair's_order": {"agree": 3, "disagree": 0}}, "PBE0-D3(BJ) against ωB97M-V": {"on_each_member's_sign": {"agree": 3, "disagree": 0}, "on_each_pair's_order": {"agree": 3, "disagree": 0}, "mean_difference": -0.16, "mean_absolute_difference_as_percent_of_the_mean_size": 7.6, "mean_absolute_difference_in_changes_between_members_as_percent_of_their_mean_size": 23.7}, "r²SCAN-D4 against ωB97M-V": {"on_each_member's_sign": {"agree": 3, "disagree": 0}, "on_each_pair's_order": {"agree": 3, "disagree": 0}, "mean_difference": -0.303, "mean_absolute_difference_as_percent_of_the_mean_size": 12.3, "mean_absolute_difference_in_changes_between_members_as_percent_of_their_mean_size": 26.3}, "B2GP-PLYP-D3(BJ) against ωB97M-V": {"on_each_member's_sign": {"agree": 3, "disagree": 0}, "on_each_pair's_order": {"agree": 3, "disagree": 0}, "mean_difference": 0.173, "mean_absolute_difference_as_percent_of_the_mean_size": 11.1, "mean_absolute_difference_in_changes_between_members_as_percent_of_their_mean_size": 32.2}, "CCSD(T) against ωB97M-V": {"on_each_member's_sign": {"agree": 2, "disagree": 0}, "on_each_pair's_order": {"agree": 1, "disagree": 0}, "mean_difference": 0.05, "mean_absolute_difference_as_percent_of_the_mean_size": 1.7, "mean_absolute_difference_in_changes_between_members_as_percent_of_their_mean_size": 29.4}}}]}